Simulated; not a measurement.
{"formula": "LaGdN2", "space_group": "R-3m", "property": "altermagnetism and spin splitting", "method": {"name": "r²SCAN", "program": "dft", "known_error": "Its classing of a given order agreed with a second analysis for all 137 antiferromagnets in our tests, so it is as sure as the calculated order and structure."}, "notes": ["These values belong to the calculated collinear order, which may well not be the real one, and another order would have others.", "The remaining notes are on the crystal's structure and ground state.", "r²SCAN can choose the wrong magnetic order, or give one to a crystal that really has none."], "caution": "The crystal's structure or ground state is in some doubt; see the notes after the results.", "structure": {"cell": {"a": 3.629, "c": 17.873}, "sites": [["La", "3a", 0, 0, 0], ["Gd", "3b", 0, 0, 0.5], ["N", "6c", 0, 0, 0.2459]], "relaxed_in": "r²SCAN", "starting_structure": "a calculated one from the Materials Project"}, "values": {"is_altermagnet": false, "largest_spin_moment_within_a_sphere_μB": 6.93}, "ground_state": {"method": "r²SCAN", "program": "dft", "energy_above_hull_meV_per_atom": 35, "magnetic_order": "antiferromagnetic", "kind_of_order_is_decided_in_this_method": false}, "notes_on_the_results": {"notes": ["In the calculated order, spins are parallel out to 6.28 Å, and opposed in all of the Gd–Gd pairs at 6.32 Å and in none at 7.26 Å. The real crystal's pattern can be another.", "It isn't an altermagnet, since a translation takes one spin's atoms to the other's, which makes the two spins' bands the same at every k-point. None of the orders that were searched is one.", "The remaining notes are on the crystal's structure and ground state.", "Learned potentials relaxed some other structures of this formula and put them higher, and DFT didn't calculate them, so one may still be lower.", "The magnetic order is undecided, since the lowest states are too close to rank with confidence.", "In r²SCAN, a gap as narrow as this crystal's is often half the real one, or less."]}}